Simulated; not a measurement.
{"formula": "MgZnSe2", "space_group": "Pmn2_1", "property": "surface energy and band edges", "of": {"face": "(1 0 0)", "termination": "MgZnSe2, with MgZnSe2 at 2.04 Å beneath it as cut"}, "method": {"name": "r²SCAN+rVV10 on a slab, with HSE06 for the band edges that are marked so", "program": "dft", "known_error": "In our tests on ten faces, ionisation energies were on average 0.4 eV off in HSE06 and 0.8 in r²SCAN, and up to 1.1 and 1.7 too low (MgO), and seven faces' affinities 0.3 and 0.4 eV off on average, and up to 0.9 and 1.2; the surface energy is untested."}, "notes": ["The cut breaks 4.2 Mg–Se (2.54 Å) and 4.2 Zn–Se (2.47 Å) bonds per nm², for the two new faces together.", "The slab is bare and stoichiometric. A learned potential (PET-OMat) chose its cut and starting positions, from which r²SCAN+rVV10 relaxed it, with its middle held. A reconstruction may have been missed.", "The remaining notes are on the crystal's structure and ground state.", "The gap in r²SCAN+rVV10 is typically 20 to 30% too narrow, by our tests."], "structure": {"cell": {"a": 4.079, "b": 7.131, "c": 6.657}, "sites": [["Mg", "2a", 0, 0.0864, 0], ["Zn", "2a", 0, 0.4209, 0.499], ["Se", "2a", 0, 0.0958, 0.6168], ["Se", "2a", 0, 0.4262, 0.129]], "relaxed_in": "r²SCAN+rVV10", "starting_structure": "a calculated one from the Alexandria database", "slab": {"atoms": 40, "thickness_A": 20.4, "surface_cell": {"a": 6.66, "b": 7.13, "gamma": 90.0}}}, "values": {"surface_energy_J_per_m2": 0.53, "ionisation_energy_eV": 6.19, "electron_affinity_eV": 3.68, "ionisation_energy_hse06_eV": 6.52, "electron_affinity_hse06_eV": 3.51, "gap_at_face_eV": 2.5, "tensile_surface_stress_averaged_over_directions_N_per_m": 0.3, "outer_atoms_move_out_from_slab_middle_A": {"Mg": -0.33, "Zn": -0.55, "Se": {"least": 0.04, "greatest": 0.27}}}, "ground_state": {"method": "r²SCAN+rVV10", "program": "dft", "energy_above_hull_meV_per_atom": 27, "magnetic_order": "none"}, "run_times": {"this_property": ["The learned potential PET-OMat, first guess at the structure, which DFT may not use (8 atoms): 12 s on 4 vCPUs (Intel Xeon).", "The learned potential PET-OMat, screening and relaxations of candidate slabs, 3 runs (at most 128 atoms): from 31 s (1 face) to 2.6 min (13 faces) on 16 vCPUs, summing to 4.1 min.", "r²SCAN+rVV10 relaxation in a fixed cell, 6 runs (cell with vacuum): from 16 s (16 atoms, 12 k-points, 4 steps) to 34 s (40 atoms, 9 k-points, 4 steps) on 16 vCPUs (AMD EPYC), summing to 2.5 min.", "r²SCAN+rVV10 single point, 6 runs (cell with vacuum): from 19 s (24 atoms, 20 k-points) to 32 s (40 atoms, 12 k-points) on 16 vCPUs (AMD EPYC), summing to 2.5 min.", "r²SCAN+rVV10 single point, 7 runs: from 13 s (8 atoms, 80 k-points) to 36 s (16 atoms, 20 k-points, cell with vacuum) on 4 vCPUs (AMD EPYC), summing to 2.4 min.", "r²SCAN+rVV10 single point with band energies, 3 runs (cell with vacuum): from 41 s (24 atoms, 20 k-points, bands at 26 k-points) to 48 s (40 atoms, 12 k-points, bands at 16 k-points) on 16 vCPUs (AMD EPYC), summing to 2.3 min.", "r²SCAN+rVV10 single point with band energies, 2 runs (8 atoms, 54 k-points, bands at 1 k-point): 11 s each on 4 vCPUs (AMD EPYC).", "HSE06 single point (8 atoms, 54 k-points): 14 s on 16 vCPUs (AMD EPYC).", "HSE06 single point, 3 runs (cell with vacuum): from 94 s (16 atoms, 6 k-points) to 5.4 min (24 atoms, 4 k-points) on 16 vCPUs (AMD EPYC), summing to 11 min.", "Together these used 6.3 vCPU-hours.", "These runs were for 3 cuts of its faces together."]}}